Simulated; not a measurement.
{"formula": "La8O8Te3Se", "space_group": "P4/mmm", "property": "electric field gradients and quadrupole couplings", "method": {"name": "r²SCAN", "program": "dft", "known_error": "In our tests on 74 crystals, 83 quadrupole couplings of various elements lay typically 10% from the measured ones, and within 25% four times in five, though small ones can be far off."}, "notes": ["The gradients are for atoms at rest. Vzz is the tensor's principal value of largest size. A coupling is the size of eQVzz/h, for the isotope's tabulated quadrupole moment Q (Stone, IAEA, INDC(NDS)-0833, 2021). A site's number counts its element's sites in the structure's order.", "Spin–orbit coupling is left out, which can move the gradients at and beside Te. In our tests it moved some heavy elements' by next to nothing, and Bi's in Bi₂Se₃ by over half.", "The remaining notes are on the crystal's structure and ground state.", "The gap in r²SCAN is typically 20 to 30% too narrow, by our tests.", "With spin–orbit coupling a gap in r²SCAN is usually too narrow, so it needn't be nearer the real one than the gap without."], "values": {"sites": {"La1": {"Vzz_1e21_V_per_m2": 9.17, "asymmetry": 0.0, "Vzz_axis": "along c", "isotope": "139La", "quadrupole_coupling_size_MHz": 45.7, "highest_NQR_line_MHz": 9.79}, "La2": {"Vzz_1e21_V_per_m2": 9.15, "asymmetry": 0.0, "Vzz_axis": "along c", "isotope": "139La", "quadrupole_coupling_size_MHz": 45.6, "highest_NQR_line_MHz": 9.77}, "La3": {"Vzz_1e21_V_per_m2": 9.17, "asymmetry": 0.0, "Vzz_axis": "along c", "isotope": "139La", "quadrupole_coupling_size_MHz": 45.7, "highest_NQR_line_MHz": 9.79}, "La4": {"Vzz_1e21_V_per_m2": 12.0, "asymmetry": 0.0, "Vzz_axis": "along c", "isotope": "139La", "quadrupole_coupling_size_MHz": 59.8, "highest_NQR_line_MHz": 12.8}, "O1": {"Vzz_1e21_V_per_m2": 0.67, "asymmetry": 0.0, "isotope": "17O", "quadrupole_coupling_size_MHz": 0.415, "highest_NQR_line_MHz": 0.124}, "O2": {"Vzz_1e21_V_per_m2": 0.54, "asymmetry": 0.51, "isotope": "17O", "quadrupole_coupling_size_MHz": 0.332, "highest_NQR_line_MHz": 0.095}, "Te1": {"Vzz_1e21_V_per_m2": 0.61, "asymmetry": 0.0}, "Te2": {"Vzz_1e21_V_per_m2": 0.64, "asymmetry": 0.0}, "Se": {"Vzz_1e21_V_per_m2": -3.3, "asymmetry": 0.0}}}, "structure": {"cell": {"a": 4.105, "c": 26.143}, "sites": [["La", "2g", 0, 0, 0.1727], ["La", "2g", 0, 0, 0.3331], ["La", "2h", 0.5, 0.5, 0.0802], ["La", "2h", 0.5, 0.5, 0.4254], ["O", "4i", 0, 0.5, 0.1264], ["O", "4i", 0, 0.5, 0.3793], ["Te", "1a", 0, 0, 0], ["Te", "2h", 0.5, 0.5, 0.2529], ["Se", "1b", 0, 0, 0.5]], "relaxed_in": "r²SCAN", "starting_structure": "a calculated one from the Materials Project"}, "ground_state": {"method": "r²SCAN", "program": "dft", "energy_above_hull_meV_per_atom": 4, "magnetic_order": "none"}, "run_times": {"this_property": ["r²SCAN single point with electric field gradients (20 atoms, 98 k-points): 27 s on 4 vCPUs (AMD EPYC)."]}}